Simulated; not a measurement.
{"formula": "SrLa2Sn2", "space_group": "P4/mbm", "property": "band gap", "method": {"name": "HSE06, without phonons or spin–orbit coupling", "program": "dft", "known_error": "In our tests HSE06 closed several narrow gaps, of up to 0.3 eV, and an optical one of 0.75 eV. A zero can also be false where the real crystal has a lower symmetry."}, "structure": {"cell": {"a": 8.503, "c": 4.755}, "sites": [["Sr", "2a", 0, 0, 0], ["La", "4h", 0.1752, 0.6752, 0.5], ["Sn", "4g", 0.3799, 0.8799, 0]], "relaxed_in": "r²SCAN", "starting_structure": "a guess, made by putting other elements into a known structure and scaling its cell"}, "values": {"band_gap_eV": 0.0, "band_gap_with_spin_orbit_eV": null}, "ground_state": {"method": "r²SCAN", "program": "dft", "energy_above_hull_meV_per_atom": 64, "band_gap_eV": 0.0, "band_gap_with_spin_orbit_eV": 0.0, "magnetic_order": "none"}, "notes_on_the_results": {"notes": ["HSE06 with spin–orbit coupling wasn't run, since so plain a metal would have no gap with it either."]}, "run_times": {"this_property": ["HSE06 single point with band energies (10 atoms, 54 k-points, bands at 9 k-points): 26 s on 16 vCPUs (AMD EPYC)."]}}